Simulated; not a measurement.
{"formula": "MgMo3S4", "space_group": "P-1", "property": "surface energy and band edges", "of": {"face": "(0 0 1)", "termination": "MgS, with S at 0.67 Å beneath it as cut"}, "method": {"name": "r²SCAN on a slab, with HSE06 for the band edges that are marked so", "program": "dft", "known_error": "In our tests on ten faces, ionisation energies were on average 0.4 eV off in HSE06 and 0.8 in r²SCAN, and up to 1.1 and 1.7 too low (MgO), and seven faces' affinities 0.3 and 0.4 eV off on average, and up to 0.9 and 1.2; the surface energy is untested."}, "notes": ["The cut breaks 9.3 Mg–S (2.47 to 2.64 Å) and 4.6 Mo–S (2.71 Å) bonds per nm², besides 2.3 Mo–Mo (3.34 Å) contacts, for the two new faces together.", "The slab is bare and stoichiometric. A learned potential (PET-OMat) chose its cut and starting positions, from which r²SCAN relaxed it, with its middle held. A reconstruction may have been missed.", "The remaining notes are on the crystal's structure and ground state.", "The gap in r²SCAN is typically 20 to 30% too narrow, by our tests."], "caution": "Some of these results are doubtful; see the notes after them.", "values": {"surface_energy_J_per_m2": 0.5, "ionisation_energy_eV": 5.3, "electron_affinity_eV": 3.96, "ionisation_energy_hse06_eV": 5.62, "electron_affinity_hse06_eV": 3.73, "gap_at_face_eV": 1.34, "tensile_surface_stress_averaged_over_directions_N_per_m": -1.7, "outer_atoms_move_out_from_slab_middle_A": {"S": -0.04, "Mg": -1.71}}, "structure": {"cell": {"a": 6.571, "b": 6.627, "c": 6.691, "alpha": 100.07, "beta": 90.94, "gamma": 98.09}, "sites": [["Mg", "2i", 0.0167, 0.209, 0.3973], ["Mo", "2i", 0.2306, 0.4043, 0.0438], ["Mo", "2i", 0.4164, 0.5313, 0.7359], ["Mo", "2i", 0.4589, 0.7718, 0.1039], ["S", "2i", 0.1441, 0.7061, 0.902], ["S", "2i", 0.2028, 0.1731, 0.7101], ["S", "2i", 0.2688, 0.6232, 0.3872], ["S", "2i", 0.364, 0.1384, 0.2106]], "relaxed_in": "r²SCAN", "starting_structure": "a calculated one from the Alexandria database", "slab": {"atoms": 48, "thickness_A": 19.7, "surface_cell": {"a": 6.57, "b": 6.63, "gamma": 98.1}}}, "ground_state": {"method": "r²SCAN", "program": "dft", "energy_above_hull_meV_per_atom": 0, "magnetic_order": "none"}, "notes_on_the_results": {"notes": ["Relaxing forms new Mg–S bonds of 2.53 Å in place of severed ones.", "It moves Mg atoms by up to 2.0 Å, so the values are of a face that has rearranged, and may no longer end as it was cut.", "The surface stress isn't converged with thickness: a thinner slab gives -2.0 N/m."]}, "run_times": {"this_property": ["The learned potential PET-OMat, first guess at the structure, which DFT may not use (16 atoms): 11 s on 4 vCPUs (AMD EPYC).", "The learned potential PET-OMat, screening and relaxations of candidate slabs, 3 runs (at most 128 atoms): from 77 s (1 face) to 6.0 min (16 faces) on 16 vCPUs (AMD EPYC), summing to 9.4 min.", "r²SCAN relaxation in a fixed cell, 6 runs (9 k-points, cell with vacuum): from 19 s (32 atoms, 6 steps) to 26 s (48 atoms, 6 steps) on 16 vCPUs (AMD EPYC), summing to 2.2 min.", "r²SCAN single point, 6 runs (cell with vacuum): from 12 s (32 atoms, 12 k-points) to 23 s (48 atoms, 16 k-points) on 16 vCPUs (AMD EPYC), summing to 1.8 min.", "r²SCAN single point, 6 runs: from 14 s (16 atoms, 48 k-points) to 21 s (16 atoms, 4×4×4 k-mesh) on 4 vCPUs (AMD EPYC), summing to 1.7 min.", "r²SCAN single point with band energies, 3 runs (48 atoms, bands at 20 k-points, cell with vacuum): from 34 s (12 k-points) to 45 s (16 k-points) on 16 vCPUs (AMD EPYC), summing to 2.0 min.", "r²SCAN single point with band energies, 2 runs (16 atoms, bands at 1 k-point): 15 s (36 k-points) and 19 s (60 k-points) on 4 vCPUs (AMD EPYC).", "HSE06 single point with band energies (16 atoms, 60 k-points, bands at 10 k-points): 34 s on 16 vCPUs (AMD EPYC).", "HSE06 single point, 3 runs (32 atoms, 4 k-points, cell with vacuum): 23 to 31 s each on 16 vCPUs (AMD EPYC), summing to 82 s.", "Together these used 4.8 vCPU-hours.", "These runs were for 3 cuts of its faces together."]}}